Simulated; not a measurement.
{"formula": "SrCa3Hf4O12", "space_group": "Pm", "property": "point defect", "of": {"defect": "F on O's site", "site": ["O", "1b", 0.0891, 0.5, 0.4894]}, "method": {"name": "r²SCAN supercell at one k-point, searched from several starting structures in PBEsol, corrected for its size, and set against HSE06's band edges", "program": "VASP 6.6.1, with our DFT code for the band edges and the permittivity, and pydefect 0.10.1 for the correction"}, "notes": ["The remaining notes are on the crystal's structure and ground state.", "The gap in r²SCAN is typically 20 to 30% too narrow, by our tests."], "caution": "Some of these results are doubtful; see the notes after them.", "values": {"host_band_gap_eV": 6.07, "stable_charges": null, "transition_levels": [{"charges": "+1/0", "above_valence_band_eV": null, "below_conduction_band_eV": null}, {"charges": "0/-1", "above_valence_band_eV": null, "below_conduction_band_eV": null}], "formation_energy_with_fermi_level_at_valence_band_top_eV": {"+1": -4.13, "0": null, "-1": 7.85}, "formation_energy_with_fermi_level_in_mid_gap_eV": -1.09, "growth_for_these_energies": {"favours_the_defect": "most", "chemical_potentials_from_elements_at_0_K_eV": {"F": -5.77, "O": -5.67}, "in_equilibrium_with": ["the phases into which the crystal would decompose, in its place", "solid CaHfO₃ from the Materials Project", "solid CaF₂ from the Materials Project", "solid HfO₂ from the Materials Project", "solid Hf₆O (structure by analogy)"]}, "unpaired_electrons": {"+1": 0, "0": 1, "-1": 0}}, "structure": {"cell": {"a": 5.61, "b": 8.022, "c": 5.752, "beta": 89.91}, "sites": [["Sr", "1a", -0.0015, 0, -0.0039], ["Ca", "1a", 0.4754, 0, 0.5063], ["Ca", "1b", 0.4986, 0.5, 0.415], ["Ca", "1b", 0.9782, 0.5, 0.9064], ["Hf", "2c", 0.4884, 0.2531, 0.9591], ["Hf", "2c", 0.9896, 0.2522, 0.4565], ["O", "1a", 0.5664, 0, 0.9201], ["O", "1a", 0.8894, 0, 0.4405], ["O", "1b", 0.0891, 0.5, 0.4894], ["O", "1b", 0.3858, 0.5, 1.0015], ["O", "2c", 0.1965, 0.2093, 0.7491], ["O", "2c", 0.2914, 0.1982, 0.2582], ["O", "2c", 0.6947, 0.3063, 0.6648], ["O", "2c", 0.7904, 0.3024, 0.1591]], "relaxed_in": "r²SCAN", "starting_structure": "a calculated one from the Materials Project"}, "ground_state": {"method": "r²SCAN", "program": "our DFT code", "energy_above_hull_meV_per_atom": 8, "magnetic_order": "none"}, "notes_on_the_results": {"notes": ["Charges from +1 to −1 were calculated, in a supercell of 80 atoms whose images lie 11.2 Å apart. There, at one mean-value k-point, away from Γ, VASP relaxed 14 defect structures with PBEsol, and then, with r²SCAN, the best at each charge that the defect held. A relaxation stops, often at its first step in the second functional, once it is predicted to gain under 4 meV more in the first or 8 meV in the second, and that gain is counted. One that runs out of steps may have up to 50 meV left. The size correction (after Kumagai and Oba) uses a static permittivity of 24 to 37 by axis. Of three sites it is on the one that is lowest at a charge of +1, by 0.04 and 0.06 eV in PBEsol. Its other charges were started only there, and on another site its levels may differ. Of the eight sites that O has, only three were calculated.", "Aligned by the mean electrostatic potential, HSE06's valence-band top lies 0.73 eV below r²SCAN's, and its conduction-band bottom 0.32 eV above r²SCAN's, whose gap is 5.02 eV with the supercell's settings. These values leave out spin–orbit coupling, which narrows the ground state's gap by 0.08 eV. Unless it is said below, a deep level stays put while those edges move, so its depth changes by that edge's shift.", "At a charge of +1, it has 2 Hf at 2.23 Å and 2 Ca at 2.41 to 2.60 Å, where O had 2 Hf at 2.07 Å and 2 Ca at 2.34 to 2.48 Å. At a charge of −1, it has 2 Hf at 2.18 Å, 2 Ca at 2.24 to 2.62 Å and 3 O at 2.53 to 2.57 Å, where O had 2 Hf at 2.07 Å and 2 Ca at 2.34 to 2.48 Å (of which 1 Ca is now 3.64 Å away), and lies 1.0 Å off the site. At a charge of 0 the defect has the localised electron. 49% of its orbital is on one Hf, with 9% on another Hf nearby. The first Hf's 5 bonds to O, of 1.98 to 2.07 Å, lengthen by between 0.03 and 0.06 Å, and its bond to F, of 2.23 Å, hardly changes.", "These energies put the crystal 8 meV per atom above its competing phases of other formulas, which is within the functional's error, so it is taken as level with them, which narrows the chemical potentials' range or fixes them.", "These further numbers aren't settled. The distortion that traps the electron costs 0.71 eV, so that its light would peak at 5.26 eV.", "At a charge of 0 the electron is loosely trapped. In our tests such ones came out up to 1.1 eV deeper than in HSE06, so that charge's energy and levels aren't settled.", "These numbers aren't settled, and are only for information. The charges that came out stable are +1, 0 and −1. With the Fermi level at the valence-band top, the formation energy came out at 1.84 eV at a charge of 0. A localised carrier's energy is from an orbital of the distorted cell without it, and moves with its band edge from r²SCAN to HSE06. Counted from the valence-band top, the runs put the level (+1/0) at 5.97 eV and the level (0/−1) at 6.01 eV.", "F₂ and O₂ are taken as no richer than at 1000 K and 1 bar, and all else is at 0 K. With the Fermi level less than 4.13 eV above the valence-band top its energy is below zero, so it would form until it had pushed the Fermi level back.", "Only the nearest neighbours are listed, so longer bonds may be left out. HSE06 often makes so wide a gap too narrow, by a few tenths of an eV or, in the widest, by over 2 eV, so levels may lie further from one edge or both than is given, and one just inside the true gap may be missed. The edges' error also passes into the formation energies of charged states, and of those with a shallow or localised carrier."], "on_the_method": {"known_error": "Twenty donors' levels were 0.15 eV from measured ones on average, but the seven deeper than 0.1 eV were 0.4 off and the worst 1.4; formation energies were 0.5 eV off for Schottky and Frenkel pairs, nearly all in halides, and a like calculation of neutral oxygen vacancies was 0.8 eV off."}}, "run_times": {"this_property": ["Our DFT code, r²SCAN single point (20 atoms, 36 k-points): 23 s on 4 vCPUs (Intel Xeon).", "Our DFT code, HSE06 single point with band energies (20 atoms, 24 k-points, bands at 1 k-point): 90 s on 16 vCPUs (Intel Xeon).", "Our DFT code, r²SCAN single point with band energies (20 atoms, 84 k-points, bands at 4 k-points): 39 s on 4 vCPUs (Intel Xeon).", "Our DFT code, r²SCAN DFPT Γ-point phonons, permittivity and Born charges with their ground state (20 atoms, 36 k-points, further k-points of its own for the field's response): 93 s on 16 vCPUs (AMD EPYC).", "pydefect, finite-size charge corrections, 16 runs: 1 to 3 s each on 4 vCPUs (AMD EPYC), summing to 29 s.", "Its runs, timed or not, include those on the perfect crystal, and any on an element, but not those behind its hull of competing phases."]}}